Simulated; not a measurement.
{"formula": "Nb4FeP", "space_group": "P4/mcc", "property": "orbital make-up of the electronic states", "method": {"name": "r²SCAN, with Löwdin's projections of the states", "program": "our DFT code", "known_error": "In our tests on 61 crystals, our DFT code and VASP agreed within 0.05 eV on a centre and 1 point on a share nine times in ten, but another choice of orbitals often changes a share by 10 to 60% of itself, and typically moves a centre by 0.1 eV, or by 0.3 for an early metal's d and 0.7 for a metal's p."}, "notes": ["Our DFT code projects the states on free atoms' orbitals, made orthogonal by Löwdin's method, and our own script averages over energy, so counts and shares are approximate.", "A shell's centre is the mean energy of the middle 80% of its filled states, over all its element's atoms, and its marks are the means around their 10% and 90% points. Its count includes its share of the bonds, so a formally empty shell has one too.", "Energies are from the Fermi level, and states are counted down to −12 eV, or −17 for Nb 4d and P 3p. A shell may have gaps between its marks, so its centre is a mean and needn't be a level. Weight in a distant band can pull a mark far out, and the centre too.", "Densities of states are of both spins, and are converged to about 5%, except beside narrow peaks and in dips. Those at the Fermi level are averaged over about 0.1 eV, so beside a steep edge they take in its tail.", "The rest of the states lies in shells that aren't named, such as most elements' outer s, or in no orbital, as between the atoms. Most metals' empty p shells aren't projected on, so their neighbours' counts and shares take in part of that weight.", "The remaining notes are on the crystal's structure and ground state.", "r²SCAN puts the magnetic metals Cr, Fe and Co too low in energy beside many of their compounds, so one that has been made can seem unstable, most of all where that element is among its competing phases.", "r²SCAN can give a metal moments that are too large, or that the real one lacks, and can choose the wrong order."], "values": {"filled_shells": {"Nb 4d": {"electrons_per_atom": 4.3, "centre_eV": -2.14, "lower_mark_eV": -4.8, "upper_mark_eV": -0.4}, "Fe 3d": {"electrons_per_atom": 6.7, "centre_eV": -2.41, "lower_mark_eV": -3.8, "upper_mark_eV": -0.7}, "P 3p": {"electrons_per_atom": 3.5, "centre_eV": -5.13, "lower_mark_eV": -8.1, "upper_mark_eV": -2.1}}, "states_at_the_fermi_level_per_eV_per_atom": 0.8, "mean_states_per_eV_per_atom_in_ranges_from_the_fermi_level": {"−1.5 to 0 eV": 0.99, "−0.3 to 0 eV": 1.02, "0 to 0.3 eV": 0.68, "0 to 1.5 eV": 0.73}, "shares_at_the_fermi_level_percent": {"Nb 4d": 72, "Fe 3d": 16, "P 3p": 2, "the rest": 11}, "states_at_the_fermi_level_per_eV_per_atom_of_its_element": {"Nb 4d": 0.86, "Fe 3d": 0.75, "P 3p": 0.073}}, "structure": {"cell": {"a": 6.168, "c": 4.992}, "sites": [["Nb", "8m", 0.1622, 0.3378, 0], ["Fe", "2a", 0, 0, 0.25], ["P", "2c", 0.5, 0.5, 0.25]], "relaxed_in": "r²SCAN", "starting_structure": "a calculated one from the Materials Project"}, "ground_state": {"method": "r²SCAN", "program": "our DFT code", "energy_above_hull_meV_per_atom": 131, "magnetic_order": "ferromagnetic"}, "notes_on_the_results": {"notes": ["Within 1.5 eV of the Fermi level the density of states, per eV and atom and averaged over about 0.1 eV, is highest (1.22) at −1.15 eV. Within 1.5 eV of the Fermi level it is lowest (0.57) at +1.25 eV."]}, "run_times": {"this_property": ["Our DFT code, r²SCAN single point with density of states (12 atoms, 252 k-points, 1,573-point k-mesh for the density of states, spin-polarised): 42 s on 16 vCPUs (AMD EPYC)."]}}